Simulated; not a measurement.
{"formula": "TiAl", "space_group": "P4/mmm", "property": "dilute substitutional solute", "of": {"solute": "P"}, "method": {"name": "r²SCAN supercell, relaxed in a fixed cell and corrected for its strain", "program": "dft", "known_error": "In pure non-magnetic metals, plain r²SCAN missed 22 measured heats of solution by 0.13 eV on average and up to 0.5, 32 changes of volume by 0.6 Å³ and up to 3.8, with transition metals' the worst, and 18 bindings with a vacancy by 0.07 eV and up to 0.2, and all three heats at saturation were 0.3 to 0.7 eV too high; no compound was checked; no magnet was checked in this functional."}, "notes": ["Those differ slightly, which adds to the error of any difference between the runs, and can by itself fail a check.", "One atom of P took the place of one of Al or Ti in an antiferromagnetic supercell of 48 atoms that repeats every 9.4 Å, and the atoms were relaxed in the fixed cell. Each of two unlike sites was calculated.", "No site between the atoms was calculated. Each relaxation kept its starting symmetry, so a lower form with less would have been missed. Zero-point motion and the entropy of vibrations are left out."], "caution": "Some of these results are doubtful; see the notes after them.", "structure": {"cell": {"a": 2.81, "c": 4.075}, "sites": [["Ti", "1a", 0, 0, 0], ["Al", "1d", 0.5, 0.5, 0.5]], "relaxed_in": "r²SCAN", "starting_structure": "a calculated one from the Materials Project"}, "values": {"heat_of_solution_from_its_element_eV": null, "heat_of_solution_at_saturation_eV": null, "change_of_volume_Å3_per_solute_atom": null}, "ground_state": {"method": "r²SCAN", "program": "dft", "energy_above_hull_meV_per_atom": 0, "magnetic_order": "antiferromagnetic", "kind_of_order_is_decided_in_this_method": false}, "notes_on_the_results": {"notes": ["With the P on Ti, a check fails. It changes the moments of atoms over 5.7 Å away by up to 0.6 μB, so the supercell has left the crystal's magnetic state. So the numbers below are only as calculated, and none counts as a value.", "Its heat of solution on Al is −1.28 eV, counted from black P (space group Cmce; measured enthalpies usually start from red P or else from white P, which lies higher), so dissolving it gives off heat. That is for the growth of the host that favours the solute most, with a chemical potential, counted from the element at 0 K, of −0.74 eV for Al, in equilibrium with solid Ti₃Al from the Materials Project. It would be −0.59 eV on Ti, in the growth that favours each. So those differences aren't site preferences. In a growth in which the host is poorest in Al, the P prefers the site of Al to that of Ti by 0.92 eV. In a growth in which the host is poorest in Ti, the P prefers the site of Al to that of Ti by 0.47 eV. At saturation the heat on Al is 1.70 eV, with chemical potentials, counted from the elements at 0 K, of −2.76 eV for P and −0.52 eV for Al, in equilibrium with solid TiAl₂ from the Materials Project and solid Ti₂P from OQMD. That heat depends on how stable solid Ti₂P really is, for which only a predicted structure was used. The higher that is, the less dissolves.", "Relaxing moves the nearest atoms: 4 Al by 0.08 Å outwards on average; 8 Ti by 0.08 Å inwards on average. By the cell's stress and the host's bulk modulus, each atom of P would shrink the crystal by 6.6 Å³, or 41% of a mean atom's volume. For the fixed cell's strain, 0.01 eV has been taken off its energy there. The P has next to no moment.", "The remaining notes are on the crystal's structure and ground state.", "The magnetic order is undecided, since the lowest states are too close to rank with confidence. Only some starts reach its moments, and DFT often gives such a metal moments that the real one lacks, so this one's may not be real."]}, "run_times": {"this_property": ["Choice of a supercell: 3 s on 16 vCPUs (AMD EPYC).", "r²SCAN single point, 5 runs (spin-polarised): from 29 s (4 atoms, 2,520 k-points) to 10 min (48 atoms, 210 k-points) on 16 vCPUs (AMD EPYC), summing to 18 min.", "r²SCAN relaxation in a fixed cell, with its SCF unconverged (48 atoms, 3×3×3 k-mesh, spin-polarised, 1 step): 10 min on 16 vCPUs (AMD EPYC).", "r²SCAN relaxation in a fixed cell (48 atoms, 3×3×3 k-mesh, spin-polarised, 7 steps): 38 min on 32 vCPUs (AMD EPYC).", "r²SCAN relaxation in a fixed cell, 3 runs (48 atoms, 3×3×3 k-mesh, spin-polarised): from 82 s to 2.2 min (both of those: 4 steps) on 16 vCPUs (AMD EPYC), summing to 5.7 min.", "Together these used 29 vCPU-hours.", "Its runs, timed or not, include those on the perfect crystal, but not any shared ones behind its elements' energies and its competing phases."]}}